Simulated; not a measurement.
{"formula": "YNb2Pd9", "space_group": "P4/mmm", "property": "relaxed structure and formation energy", "method": {"name": "r²SCAN", "program": "dft", "known_error": "On alloys and other crystals with few anions or none in our tests, it missed measured formation enthalpies by 0.05 eV per atom and volumes by 1.5% on average. Its competing phases and elements may have used any of our builds. Put on one zero, their energies agreed within 0.13 meV per atom in nine of ten, but about one magnetic run in fifty ended in another state."}, "notes": ["A learned potential took the relaxation's first steps, and DFT finished it. No distortion of lower symmetry was looked for, except any that an order of spins or orbitals brings, so the crystal may be unstable against one.", "The hull is built from a list of measured and predicted phases of these elements, in the same method. Most of those were relaxed by a learned potential and then loosely by DFT, which in a few left the potential's cell as it was.", "In our tests the cohesive energies of 22 transition metals missed by 0.4 eV per atom on average, and a compound carries its elements' errors in proportion.", "The states at the Fermi level are averaged over about 0.1 eV.", "A label such as Pd1 counts that element's sites, in the structure's order.", "The formation energy is relative to hcp Y (ferromagnetic in r²SCAN, unlike the real metal; the moments lower that metal by about 40 meV per Y atom), bcc Nb and fcc Pd (ferromagnetic in r²SCAN, unlike the real metal; the moments lower that metal by about 10 meV per Pd atom).", "Our list of phases has no other structure of this formula, so none was compared."], "caution": "Some of these results are doubtful; see the notes after them.", "structure": {"cell": {"a": 3.986, "c": 12.018}, "sites": [["Y", "1a", 0, 0, 0], ["Nb", "2g", 0, 0, 0.3342], ["Pd", "1c", 0.5, 0.5, 0], ["Pd", "2e", 0, 0.5, 0.5], ["Pd", "2h", 0.5, 0.5, 0.3395], ["Pd", "4i", 0, 0.5, 0.1788]], "relaxed_in": "r²SCAN", "before_relaxation": {"source": "a calculated one from the Alexandria database", "space_group": "P4/mmm", "cell": {"a": 4.025, "c": 12.12}, "sites": [["Y", "1a", 0, 0, 0], ["Nb", "2g", 0, 0, 0.3344], ["Pd", "1c", 0.5, 0.5, 0], ["Pd", "2e", 0, 0.5, 0.5], ["Pd", "2h", 0.5, 0.5, 0.3396], ["Pd", "4i", 0, 0.5, 0.1787]]}}, "values": {"formation_energy_eV_per_atom": -0.526, "energy_above_hull_meV_per_atom": 62, "cohesive_energy_eV_per_atom": 5.02, "band_gap_eV": 0.0, "states_at_fermi_level_per_eV_per_atom": 0.63, "unenhanced_sommerfeld_coefficient_mJ_per_K2_per_mol_of_atoms": 1.49, "density_g_per_cm3": 10.72, "volume_Å3_per_atom": 15.91, "magnetic_order": "ferromagnetic", "kind_of_order_is_decided_in_this_method": false, "net_moment_μB_per_formula_unit": 1.25, "dimensions_of_bonding": 3, "is_polar": false, "nearest_neighbours_Å": {"Nb–Pd": 2.73, "Pd–Pd": 2.77, "Y–Pd": 2.82}, "neighbours": {"Y": "12 Pd (4 at 2.82 and 8 at 2.93 Å) [cuboctahedron]", "Nb": "12 Pd (4 at 2.73 and 8 at 2.82 Å) [cuboctahedron]", "Pd1": "4 Y at 2.82 Å and 8 Pd at 2.93 Å [cuboctahedron]", "Pd2": "8 Pd (4 at 2.77 and 4 at 2.82 Å) and 4 Nb at 2.82 Å [cuboctahedron]", "Pd3": "8 Pd (4 at 2.77 and 4 at 2.78 Å) and 4 Nb at 2.82 Å [cuboctahedron]", "Pd4": "2 Nb at 2.73 Å, 8 Pd (2 at 2.78, 4 at 2.82 and 2 at 2.93 Å) and 2 Y at 2.93 Å [cuboctahedron]"}, "shortest_distances_of_other_pairs_Å": {"Nb–Nb": 3.98, "Y–Y": 3.99}, "lowest_mixture_of_other_formulas": [{"formula": "NbPd3", "space_group": "Pmmn", "share_of_atoms": 0.667, "formation_energy_eV_per_atom": -0.442, "structure_is_from": "the Materials Project"}, {"formula": "YPd3", "space_group": "Pm-3m", "share_of_atoms": 0.333, "formation_energy_eV_per_atom": -0.883, "structure_is_from": "the Materials Project"}], "energy_above_that_mixture_meV_per_atom": 62}, "notes_on_the_results": {"notes": ["The magnetic order is undecided, since the lowest states are too close to rank with confidence. DFT often gives a metal weak moments that the real one lacks, so this one's may not be real."]}, "run_times": {"relaxation_and_ground_state": ["The learned potential PET-MAD, first guess at the structure, which DFT may not use (12 atoms): 15 s on 4 vCPUs (AMD EPYC).", "r²SCAN single point, 4 runs (12 atoms): from 7 s (50 k-points, spin-polarised) to 22 s (256 k-points, spin-polarised, light settings) on 4 vCPUs (AMD EPYC), summing to 55 s.", "r²SCAN single point, 10 runs (spin-polarised): from 7 s (12 atoms, 512 k-points, light settings) to 29 s (24 atoms, 256 k-points) on 16 vCPUs (AMD EPYC), summing to 2.0 min.", "r²SCAN relaxation (12 atoms, 196 k-points, spin-polarised, 5 steps): 9 s on 16 vCPUs (AMD EPYC).", "r²SCAN single point, 5 runs (128 k-points, spin-polarised, light settings): from 35 s (24 atoms) to 4.8 min (48 atoms) on 16 vCPUs (AMD EPYC), summing to 7.4 min.", "r²SCAN single point with band energies (12 atoms, 512 k-points, bands at 126 k-points, spin-polarised): 17 s on 16 vCPUs (AMD EPYC).", "Together these used 2.7 vCPU-hours."]}}